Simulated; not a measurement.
{"formula": "Sb2O3", "space_group": "Fd-3m", "property": "refractive index and optical absorption", "method": {"name": "r²SCAN+rVV10 by independent particles, moved to HSE06's gap, without excitons, local fields, phonons or spin–orbit coupling", "program": "dft", "known_error": "In our tests on three crystals of molecules or rare-gas atoms the refractive index was 6 to 9% too high, partly because their relaxed cells are denser than the measured ones."}, "notes": ["If p, d or f levels of Sb form a band edge, spin–orbit coupling mixes them, which can brighten a weak or forbidden transition, though not one that parity forbids.", "The onsets rest on HSE06's gap, which is too narrow in such crystals, and leave out excitons, which lower a real edge and so take back much of that error, or reverse it. In our two tests, that gap lay 0.3 and 0.4 eV above the measured edge of absorption.", "Coordinates of k are in the reciprocal axes of the conventional cell.", "The remaining notes are on the crystal's structure and ground state.", "In a crystal of molecules, the gap in r²SCAN+rVV10 was typically 35 to 45% narrower than by G₀W₀ in our tests."], "caution": "Some of these results are doubtful; see the notes after them.", "values": {"refractive_index_at_long_wavelengths": 2.12, "electronic_permittivity": 4.49, "refractive_index_at_589_nm": 2.19, "abbe_number": 21, "onset_of_direct_absorption_at_1_per_μm_eV": 4.34, "onset_above_band_gap_eV": 0.21, "onset_of_direct_absorption_at_10_per_μm_eV": 4.51, "direct_absorption_at_589_nm_per_μm": 0, "efficiency_of_an_ideal_solar_cell_0.5_μm_thick_by_direct_absorption_percent": 0.0}, "measured": ["The measured optical gap is about 4 eV, for indirect transitions, at an unstated temperature, by optical measurements, taken here to be of the form with space group Fd-3m (quoted by Carey et al., Journal of Solid State Chemistry, 2014).", "The measured refractive index is 2.087, for visible light (assessed by Fleischer et al., U.S. Geological Survey Bulletin 1627, 1984).", "A measured optical gap includes the effect of vibrations, which usually narrow it, by as much as 1 eV in the widest gaps. The exciton's binding lowers it too, and only some calculations include that. It can lie above a calculated one where the gap is indirect or forbidden, or where it is read from a Tauc plot, which depends on the kind of transition that is assumed.", "An index that is measured with visible or near-infrared light lies above its long-wavelength limit, and the more so the nearer the light is to the gap.", "Measured: refractive index 2.087 (cubic, at 589 nm, 298 K).", "Measured: refractive index 2.1 (senarmontite, at 589 nm)."], "structure": {"origin_choice": 2, "cell": {"a": 11.096}, "sites": [["Sb", "32e", 0.2409, 0.2409, 0.2409], ["O", "48f", 0.3123, 0.125, 0.125]], "relaxed_in": "r²SCAN+rVV10", "starting_structure": "a measured one from the Crystallography Open Database"}, "ground_state": {"method": "r²SCAN+rVV10", "program": "dft", "energy_above_hull_meV_per_atom": 0, "magnetic_order": "none"}, "notes_on_the_results": {"notes": ["Every transition is moved up by 0.71 eV, which makes the least direct gap 4.34 eV, as in HSE06. The band gap in HSE06 is 4.14 eV, and without phonons nothing is absorbed between the two.", "The transition across r²SCAN+rVV10's least direct gap, at a point near k = (0.21, 0.01, 0), is weak: its Kane energy 2|p|²/m is 0.64 eV, as a mean over polarisations. That is summed over the 2 transitions within about 0.03 eV of the lowest. The first transition at that point whose mean Kane energy is 1 eV or more lies 0.26 eV higher.", "Up to 11 eV, the mean ε₂, smoothed by 0.1 eV, has peaks of 8.4 at 6.0 eV, 5.6 at 7.3 eV and 4.0 at 9.7 eV.", "Spin–orbit coupling, which is left out, narrows the least direct gap by 0.09 eV, and may move the onsets by as much."]}, "run_times": {"this_property": ["HSE06 single point with band energies (20 atoms, 16 k-points, bands at 4 k-points): 26 s on 16 vCPUs (Intel Xeon).", "r²SCAN+rVV10 single point with independent-particle optics (20 atoms, 4×4×4 k-mesh, 165 bands, k·p interpolation between the k-points): 78 s on 4 vCPUs (Intel Xeon).", "r²SCAN+rVV10 single point with independent-particle optics (20 atoms, 4×4×4 k-mesh, 1 k-point for the optics, 38 empty bands): 23 s on 4 vCPUs (Intel Xeon).", "Together these used 14 vCPU-minutes."]}}